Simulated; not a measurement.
{"formula": "BaCO3", "space_group": "Pmmn", "property": "vacancy", "of": {"defect": "C vacancy", "charge": 0}, "method": {"name": "r²SCAN supercell, relaxed in a fixed cell", "program": "dft", "known_error": "In 25 pure metals the vacancy's energy was 0.3 eV from the measured one on average and up to 1.1 eV off, and five vacancies other than O's in compounds with a gap were 0.2 to 1.1 eV too low; no alloy or metallic compound was checked, and of magnetic compounds only two oxides, whose O vacancies were 0.3 and 0.9 eV too high."}, "notes": ["It is in a supercell of 80 atoms that repeats every 10.8 Å.", "In the compound the chemical potential of C is at most its element's, and wherever it is lower, the vacancy costs less by as much.", "Only the neutral defect was calculated, though in a crystal with a gap a charged one may cost less.", "The remaining notes are on the crystal's structure and ground state.", "The gap in r²SCAN is typically 20 to 30% too narrow, by our tests."], "caution": "Some of these results are doubtful; see the notes after them.", "structure": {"origin_choice": 2, "cell": {"a": 5.188, "b": 5.539, "c": 4.627}, "sites": [["Ba", "2a", 0.25, 0.25, 0.1226], ["C", "2b", 0.25, 0.75, 0.4952], ["O", "2b", 0.25, 0.75, 0.216], ["O", "4e", 0.25, 0.5486, 0.6342]], "relaxed_in": "r²SCAN", "starting_structure": "a calculated one from the Materials Cloud three-dimensional crystals database, as copied in the data set Massive Atomic Diversity"}, "values": {"formation_energy_with_its_atom_put_in_its_element_eV": 6.48, "element_as": "graphite (space group P6_3/mmc)", "change_of_net_moment_muB": 0.0}, "ground_state": {"method": "r²SCAN", "program": "dft", "energy_above_hull_meV_per_atom": 47, "magnetic_order": "none"}, "notes_on_the_results": {"notes": ["Those differ slightly, which adds to the error of any difference between the runs, and can by itself fail a check.", "With no atom moved, it would take 11.30 eV in a run without spin, and perhaps far less with spin.", "Relaxing moves the nearest atoms: 3 O by between 1.07 Å inwards and 0.15 Å outwards. The distances that shorten by 0.4 Å or more, to under 3.6 Å, are 2 O–O from 2.23 to 1.45 Å, 1 Ba–O from 4.55 to 3.37 Å and 2 O–O from 3.99 to 3.30 Å.", "The crystal's gap in r²SCAN is 5.22 eV, and the vacancy leaves 2.0 electrons in it, about 1.0 eV above the valence band, and 2.0 empty states in it, about 4.7 eV above the valence band.", "A learned potential (PET-OMat) gave DFT its first guess. It also pushed the atoms around this vacancy to look for other minima, and the lowest that it reached in that way led DFT to the form that counts. Such a search can miss a still lower one. Four further starting structures for DFT had a new bond between two of the vacancy's anions, or one anion moved into the empty site. Those gave no clearly lower form. Also relaxed: the same site from a starting structure with an anion in the empty site, 0.17 eV higher (its largest move is O's 1.28 Å, its shortest new contact is O–O at 1.46 Å and its highest filled level lies about 1.0 eV above the valence band); the same site from its first guess, 0.71 eV higher (its largest move is O's 0.51 Å, its shortest new contact is O–O at 1.33 Å and its highest filled level lies about 0.5 eV above the valence band).", "The remaining notes are on the crystal's structure and ground state.", "The crystal lies 47 meV per atom above another structure of this formula, a measured one (COD 9013804) in space group Pnma."]}, "run_times": {"this_property": ["The learned potential PET-OMat, relaxations of a supercell with a vacancy (79 atoms, 1 defect position): 2.3 min on 16 vCPUs (AMD EPYC).", "r²SCAN relaxation in a fixed cell, 11 runs (9 k-points): from 24 s (79 atoms, 13 steps) to 95 s (79 atoms, 6 steps) on 16 vCPUs, summing to 10 min.", "r²SCAN single point, 13 runs (79 atoms): from 17 s to 60 s (both of those: 9 k-points, spin-polarised) on 16 vCPUs, summing to 9.5 min.", "r²SCAN single point, 2 runs (10 atoms): 8 s (72 k-points) and 10 s (128 k-points) on 4 vCPUs (Intel Xeon).", "r²SCAN single point, 3 runs (79 atoms, 9 k-points, spin-polarised): 50 s to 3.0 min each on 16 vCPUs, summing to 6.2 min.", "Together these used 7.6 vCPU-hours.", "Its runs, timed or not, include those on the perfect crystal, but not any shared ones behind its element's energy."]}}